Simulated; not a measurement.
{"formula": "Co6ZnIn5", "space_group": "Cmmm", "property": "altermagnetism and spin splitting", "method": {"name": "r²SCAN", "program": "dft", "known_error": "Its classing of a given order agreed with a second analysis for all 137 antiferromagnets in our tests, so it is as sure as the calculated order and structure."}, "notes": ["The remaining notes are on the crystal's structure and ground state.", "r²SCAN puts the magnetic metals Cr, Fe and Co too low in energy beside many of their compounds, so one that has been made can seem unstable, most of all where that element is among its competing phases.", "r²SCAN can give a metal moments that are too large, or that the real one lacks, and can choose the wrong order."], "structure": {"cell": {"a": 4.312, "b": 12.947, "c": 6.361}, "sites": [["Co", "4k", 0, 0, 0.2433], ["Co", "8n", 0, 0.3367, 0.2445], ["Zn", "2b", 0.5, 0, 0], ["In", "2c", 0.5, 0, 0.5], ["In", "4i", 0, 0.1643, 0], ["In", "4j", 0, 0.1679, 0.5]], "relaxed_in": "r²SCAN", "starting_structure": "a guess, made by putting other elements into a known structure and scaling its cell"}, "values": {"is_altermagnet": false, "largest_spin_moment_within_a_sphere_μB": 1.45, "best_other_order_less_best_altermagnet_meV_per_magnetic_atom": -54}, "ground_state": {"method": "r²SCAN", "program": "dft", "energy_above_hull_meV_per_atom": 198, "magnetic_order": "antiferromagnetic"}, "notes_on_the_results": {"notes": ["In the calculated order, spins are opposed in all of the Co1–Co2 pairs at 3.02 Å and in none of the Co1–Co1 pairs at 3.10 Å. An element's sites are numbered as they come in the structure. The real crystal's pattern can be another.", "It isn't an altermagnet, since a translation takes one spin's atoms to the other's, which makes the two spins' bands the same at every k-point. Of the orders that were searched, the best altermagnet lies 54 meV per Co higher. That compares the best order of each sort on the structure and k-points of the search's rougher runs, and so leaves out what each gains by relaxing."]}}